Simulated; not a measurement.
{"property": "adsorption energy", "adsorbate": "Al2Me6", "adsorbate_name": "trimethylaluminium dimer", "adsorbate_formula": "C6H18Al2", "surface": "α-cristobalite SiO₂(101) with 4.9 single silanols per nm²", "series": ["Adsorption of Al2Me6 on the metals, nitrides and oxides that meet in selective deposition, changing the surface"], "definition": "The energy of the slab with one adsorbate, less those of the relaxed clean slab and the free adsorbate, so that a negative one means binding. It has no zero-point, thermal or spin–orbit term.", "method": "Plane-wave PAW DFT, with a dipole correction and Gaussian smearing of 0.01 eV, extrapolated to none. r²SCAN+rVV10 relaxed the slabs at a cutoff of 570 eV with the Γ point. rev-vdW-DF2, RPBE-D3, HSE06-D3 and ωB97M-V are self-consistent single points on those structures, at 510 eV (570 for ωB97M-V). D3 is the dftd3 library's, with zero damping for RPBE and Becke–Johnson damping for HSE06. The free adsorbate is in a box, at Γ, relaxed from a conformer that the learned potential OrbMol chose. The DFT code's cutoffs are the middle of a smooth edge, and its single points have its search for lower electronic states. The slab's runs have no spin, and that with the adsorbate was tested for a magnetic state.", "slab": "The slab was cut from the bulk crystal, with two sheets of tetrahedra. Its lowest layers are held at the bulk's places, and their cut bonds are capped with H. Its top was annealed with the learned potential PET-MAD-S 1.6, and r²SCAN+rVV10 then chose among several forms. Its cell has 64 O, 32 Si and 16 H, and one adsorbate on one side, which is 0.61 per nm².", "search": "The learned potential PET-MAD with D3 and another learned potential proposed poses from 240 starts and 48 further moves. DFT took a few steps in 10 trials, and went on to relax 4. The search was for the whole molecule, and didn't look for its reactions, whose products may lie much lower. Starts were put in contact, so a barrier may lie between the gas and a structure here.", "known_errors": "Against 14 measured energies of small molecules on hydroxylated silica, r²SCAN+rVV10 failed our check. It missed them by 0.51 eV on average (95% of their mean), mostly binding too strongly, and changes between like cases by 0.30 eV (326%). The other methods' errors in the energies were 83% in rev-vdW-DF2, 78% in RPBE-D3, 101% in HSE06-D3 and 93% in ωB97M-V. All but one of those cases set a powder against the best site of a small patch of glass, which has deep hollows and strained Si. They leave out additions across a Si–O bond, by a rule made after the first results. On quartz, the one crystal, r²SCAN+rVV10's error was 5%. None of those adsorbates had Al. In 76 adsorptions of molecules on silicon and, less often, its oxide and nitride, mostly weak ones, the mean differences from our values corrected to CCSD(T) were 8% (0.05 eV) for r²SCAN+rVV10, 10% for rev-vdW-DF2, 12% for ωB97M-V, 15% for RPBE-D3 and 17% for HSE06-D3. In 70 random cases, two searches that were at least as thorough as this one differed by over 0.05 eV in five (by up to 1.2 eV, or about 50%), and in a sixth only one of them found a minimum with the molecule whole. So a lower structure is missed in a few per cent or more. In 25 cases, 1.3 to 2 times the area moved the energy by 0.02 eV on average (1%), and 0.19 at most. In 27 cases on nine crystalline faces, a slab half as thick again moved it by 0.01 eV on average (1%) and 0.08 at most, but on rutile TiO₂(110) the thickness moved it by up to 0.3 eV (12%).", "doubts": ["Some of these results are doubtful; see the notes after them."], "adsorption_energy_eV": {"r²SCAN+rVV10": -0.73, "rev-vdW-DF2": -0.62, "RPBE-D3": -0.54, "HSE06-D3": -0.83, "ωB97M-V": -0.79}, "agreement": "The 5 functionals agree on the sign. They span 0.29 eV, or 40% of r²SCAN+rVV10's value.", "in_r²SCAN+rVV10": {"geometry": {"about": "A bond here is a distance within 0.4 Å of the sum of two covalent radii, or 0.3 Å with H.", "binding": "1 of its Al is bonded to 1 O of the surface. Within the adsorbate 1 Al–C bond opened.", "bonds_to_the_surface": {"adsorbate Al (which had bonds to 4 C) to surface O (which had bonds to 1 H and 1 Si)": {"ang": [1.96], "bond_index_ICOBI": [0.38]}}, "height_of_its_lowest_C_over_the_outermost_O_ang": 1.32, "its_most_changed_bonds_free_and_adsorbed_ang": {"Al–C": [[2.129, 5.066], [2.129, 2.361], [2.129, 1.963], [2.129, 2.013]]}, "largest_move_in_the_slab_but_for_H_ang": {"O": 0.32}, "shortest_distance_to_its_periodic_images_ang": 4.91}, "parts_of_the_energy_eV": {"straining_the_slab": 0.57, "straining_the_adsorbate": 1.27, "between_its_periodic_images_without_the_slab": -0.01, "joining_the_two_in_those_shapes": -2.56}, "rVV10's_term_within_the_whole_eV": -0.39, "bader_charges_e": {"net_on_the_adsorbate's_atoms": 0.08, "at_its_closest_bonds_before_and_after": {"adsorbate Al (which had bonds to 4 C)": [2.39, 2.42], "surface O (which had bonds to 1 H and 1 Si)": [-1.46, -1.54]}}, "dipole_of_the_free_adsorbate_debye": 0.2, "shift_of_the_vacuum_level_on_adsorption_eV": 0.13, "other_relaxed_structures": [{"binding": "No atom of it is within bonding distance of the surface, and it has no ordinary hydrogen bond.", "energy_from_the_same_zero_eV": -0.67}], "structure": {"about": "In Å, from the slab's nearest atom, with z along the outward normal.", "cell_ang": [[12.857, 0.0, 0.0], [-2.052, 12.692, 0.0], [0.0, 0.0, 32.0]], "adsorbate": ["Al 1.77 -6.50 2.47", "C 0.05 -6.43 1.47", "H -0.49 -5.54 1.81", "H 0.22 -6.34 0.39", "H -0.58 -7.30 1.64", "C 3.20 -7.77 1.96", "H 4.00 -7.63 2.70", "H 3.68 -7.62 0.98", "H 2.94 -8.84 2.04", "C 1.63 -6.19 4.41", "H 2.59 -5.91 4.86", "H 0.91 -5.40 4.67", "H 1.29 -7.09 4.93", "Al 3.05 -2.57 1.16", "C 4.54 -1.73 2.13", "H 4.87 -0.80 1.66", "H 5.42 -2.37 2.22", "H 4.24 -1.48 3.15", "C 1.39 -1.56 0.91", "H 0.60 -2.11 0.39", "H 0.99 -1.22 1.87", "H 1.66 -0.67 0.32", "C 2.69 -4.48 1.66", "H 3.61 -4.96 2.00", "H 2.25 -4.96 0.78", "H 1.96 -4.32 2.46"], "nearest_atoms_of_the_slab": ["H 0.00 0.00 0.00", "O 3.85 -2.70 -0.62", "H 1.96 -8.38 0.38", "H -1.68 -5.80 0.18", "H 4.82 -2.53 -0.52", "O 3.37 0.93 -0.38", "O -0.37 0.57 -0.69", "H -0.84 -8.96 -0.33", "O 0.49 -6.98 -2.19", "O 1.50 -8.63 -0.43", "H 3.45 1.42 0.44", "O 0.49 -1.36 -2.34", "O 3.07 -6.84 -1.70", "O -2.35 -5.34 -0.35", "O -0.69 -3.71 -1.71", "O 6.71 -2.32 -0.48", "O -1.75 -9.01 -0.65", "Si 1.81 -7.86 -1.81", "H 7.15 -3.15 -0.26", "Si 0.38 -2.94 -2.65", "O 1.85 -3.53 -2.26", "Si -0.42 -0.03 -2.19", "Si 3.41 -3.20 -2.17", "Si -1.97 -4.70 -1.79", "Si 3.49 1.72 -1.79", "O 4.24 -4.55 -2.42", "Si -0.71 -7.05 -3.27", "O -1.72 -5.84 -2.92"]}}, "orbital_levels_from_the_vacuum_eV": {"about": "A thin slab's edges differ from a thick crystal's, and may be those of either face. An empty level within 1.2 eV of the vacuum is left out.", "r²SCAN+rVV10": {"clean_slab_over_the_whole_zone": {"highest_filled": -8.31, "lowest_empty": -1.59}, "free_adsorbate": {"highest_filled": -6.46}, "with_the_adsorbate_on_the_mesh": {"highest_filled": -6.4, "lowest_empty": -1.67, "shares_of_those_on_the_adsorbate": [0.98, 0.12]}}, "HSE06": {"clean_slab_over_the_whole_zone": {"highest_filled": -9.17, "lowest_empty": -1.4}, "free_adsorbate": {"highest_filled": -7.1}, "with_the_adsorbate_on_the_mesh": {"highest_filled": -7.03, "lowest_empty": -1.47, "shares_of_those_on_the_adsorbate": [0.98, 0.22]}}}, "notes_on_the_results": {"doubts": ["It counts as whole, but has 1 Al–C bond stretched by over 18%, and so has gone part of the way to a reaction."]}, "runs_below": "They are those on the slab with its adsorbate, and any that ran out of memory. The references' had like inputs, and are left out with their warnings. The first steps were stopped after six on purpose, which the DFT code can call a failure.", "run_times": ["run in the DFT code that needed more memory, 4 runs: 50 to 118 s each on 8 vCPUs (AMD EPYC).", "relaxations with a learned potential, and not DFT (138 atoms): 62 s on one shared H100.", "search for poses with the learned potential PET-MAD-S 1.6.0 and D3 (138 atoms): 2,258 s on 16 vCPUs (AMD EPYC).", "r²SCAN+rVV10 first steps from several poses in the DFT code, 3 runs (138 atoms): 243 to 493 s each on 8 vCPUs (AMD EPYC).", "r²SCAN+rVV10 relaxation, 4 runs (138 atoms): 311 to 422 s each on 8 vCPUs (AMD EPYC).", "r²SCAN+rVV10 single point, 3 runs (138 atoms): 57 to 201 s each on 16 vCPUs (AMD EPYC, Intel Xeon).", "rev-vdW-DF2 and RPBE single points (138 atoms): 80 s on 8 vCPUs (AMD EPYC).", "HSE06 single point (138 atoms): 12 s on one H200.", "ωB97M-V single point (138 atoms): 27 s on one H200."]}